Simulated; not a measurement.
{"formula": "Pt2Si", "space_group": "I4/mmm", "property": "Seebeck coefficient against doping and temperature", "of": {"carriers": "holes"}, "method": {"name": "Boltzmann equation at a constant relaxation time, on HSE06's bands with spin–orbit coupling, as our own script fitted them to its levels and r²SCAN's", "program": "The DFT code and BoltzTraP2 26.3.1", "known_error": "In our tests on five undoped semimetals at 300 K, it had the wrong sign in two, and missed the measured coefficients by 8 to 79 μV/K, while it gave another, Fe₂VAl, a false gap of about 1 eV. In later tests with the DFT code on ScAs and WSi₂, whose bands overlap by over 1 eV, it had the right signs, and missed their small coefficients by up to 7 μV/K. Our only test on a doped crystal whose bands overlap by over 0.1 eV in r²SCAN was Cu₃SbSe₄, which is really a semiconductor, and there it missed measured coefficients by up to 370 μV/K."}, "notes": ["Each mass is that of one parabolic band with as many holes and the same conductivity or Seebeck coefficient. Those are of the holes alone, and count the undoped crystal's own among them. The Seebeck mass is null where no such band was found.", "The values without an axis are for grains of all orientations side by side.", "While one sign of carrier conducts, the coefficient depends on how the relaxation time changes with energy, and not on its length. The second set of values has scattering in proportion to the density of states, which in doped crystals missed measurements by more, nearly always falling short, and sometimes had the wrong sign. Among undoped semimetals it had the measured sign in CoSi, NbP, NbAs, TaAs and ScAs, but on r²SCAN's bands not in Fe₂VAl.", "Doping only moves the Fermi level in the static crystal's bands, which is crude at 10²¹ per cm³. Phonon drag and polarons are left out, and whether the crystal can be so doped or so heated isn't calculated."], "caution": "Some of these results are doubtful; see the notes after them.", "values": {"seebeck_coefficient_microvolt_per_K": null}, "structure": {"cell": {"a": 3.945, "c": 5.952}, "sites": [["Pt", "4d", 0, 0.5, 0.25], ["Si", "2a", 0, 0, 0]], "relaxed_in": "r²SCAN", "starting_structure": "a measured one from the Crystallography Open Database"}, "ground_state": {"method": "r²SCAN", "program": "dft", "energy_above_hull_meV_per_atom": 0, "magnetic_order": "none"}, "notes_on_the_results": {"notes": ["The fit to HSE06's levels misses by more than our check allows. The interpolation misses further points by about 18 meV, which is more than our check allows. So the figures are only a guide, and aren't counted as this crystal's values.", "The bands are r²SCAN's, corrected by a fit to HSE06's own levels at 116 k-points. Near the edges the fit misses a point that is left out of it by about 44 meV, on average.", "The bands have an overlap of 4.07 eV, against an overlap of 3.63 eV in r²SCAN with spin–orbit coupling. A narrow gap or an overlap can change much with the method, and these results with it.", "Within 0.3 eV of their top, the valence bands have maxima at a point near k = (0, 0, 0.1) (2 valleys). Here k is in the reciprocal axes of the conventional cell. Valleys with a barrier of under 15 meV between them count as one.", "BoltzTraP2 interpolated the bands from 751 k-points that symmetry leaves distinct, and misses further points in and around the overlap by about 18 meV.", "If the real crystal has a gap, even HSE06 may leave it too narrow or closed, since the structure was relaxed without one, which can move the bonds that set it.", "The undoped crystal's own electrons and holes change the coefficient by 10 μV/K or more up to 10²¹ per cm³ at 300 K, up to 10²¹ at 600 K and up to 10²¹ at 900 K, and the second set's often at heavier doping and lower temperature too. Those values, of which some even have their sign reversed, hang on the overlap, and on giving electrons and holes the same relaxation time.", "The undoped values hang on the overlap, and the coefficient above all on the assumption that electrons and holes have the same relaxation time.", "No doping that was calculated gives the coefficient the carriers' own sign, so they have no power factor."]}, "run_times": {"this_property": ["r²SCAN+SOC single point with band energies, 7 runs (3 atoms, 1,152 k-points): from 9 s (bands at 3 k-points) to 18 s (bands at 143 k-points) on 4 vCPUs (AMD EPYC), summing to 88 s.", "r²SCAN+SOC single point with band energies, 2 runs (3 atoms, 1,152 k-points): 8 s (bands at 160 k-points) and 9 s (bands at 253 k-points) on 16 vCPUs (AMD EPYC).", "Gaussian-process model of a hybrid's correction to the bands, 5 runs: 1 s each on 4 vCPUs (Intel Xeon), summing to 5 s.", "HSE06+SOC single point with band energies, 4 runs (3 atoms, 6×6×6 k-mesh, light settings): from 2.3 min (bands at 20 k-points) to 2.9 min (bands at 26 k-points) on 16 vCPUs (AMD EPYC), summing to 10 min.", "BoltzTraP2, band interpolation and Boltzmann transport (3 atoms, 8 bands, 751 irreducible k-points): 51 s on 4 vCPUs (Intel Xeon).", "BoltzTraP2, band interpolation and search for valleys (3 atoms, 8 bands, 751 irreducible k-points): 42 s on 4 vCPUs (Intel Xeon).", "Together these used 3.0 vCPU-hours."]}}